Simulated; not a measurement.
{"formula": "Bi2O3", "space_group": "P2_1/c", "property": "elastic stiffness", "method": {"name": "r²SCAN, from the stresses under strains of about 1% with the atoms relaxed, at 0 K", "program": "dft", "known_error": "In our tests of r²SCAN on semiconductors and insulators without moments, the bulk modulus was typically 6% from the measured one (167 crystals), and the shear modulus 4%, mostly too high (57)."}, "notes": ["The constants are the independent ones, in Voigt's notation, with x along a and y in the plane of a and b.", "The first three moduli are a polycrystal's, as Hill's means of Reuss's and Voigt's bounds, and they give the sound speeds and the Debye temperature. The hydrostatic bulk modulus is a single crystal's, in the limit of zero pressure. The minimum conductivity is Cahill's estimate of what vibrations alone would carry in the same solid fully disordered, at high temperature, and isn't the crystal's.", "An elastically stable crystal can still have unstable vibrations.", "The values leave out spin–orbit coupling.", "The remaining notes are on the crystal's structure and ground state.", "With spin–orbit coupling a gap in r²SCAN is usually too narrow, so it needn't be nearer the real one than the gap without."], "caution": "The crystal's structure or ground state is in some doubt; see the notes after the results.", "structure": {"cell": {"a": 9.309, "b": 7.342, "c": 10.114, "beta": 102.54}, "sites": [["Bi", "4e", 0.073, 0.1275, 0.1643], ["Bi", "4e", 0.2103, 0.5943, 0.0732], ["Bi", "4e", 0.2909, 0.1152, 0.9335], ["Bi", "4e", 0.4149, 0.5958, 0.8189], ["O", "4e", 0.0712, 0.1324, 0.825], ["O", "4e", 0.2163, 0.5614, 0.5748], ["O", "4e", 0.2217, 0.0466, 0.3434], ["O", "4e", 0.2683, 0.1966, 0.6136], ["O", "4e", 0.3068, 0.6419, 0.2838], ["O", "4e", 0.4187, 0.6481, 0.0304]], "relaxed_in": "r²SCAN", "starting_structure": "a calculated one from the Materials Project"}, "values": {"bulk_modulus_GPa": 37.2, "shear_modulus_GPa": 26.0, "young_modulus_GPa": 63.2, "poisson_ratio": 0.22, "elastically_stable": true, "elastic_constants_GPa": {"C11": 43.2, "C12": 15.1, "C13": 24.3, "C22": 105, "C23": 34.7, "C33": 64.4, "C44": 37.9, "C55": 28.1, "C66": 28.2, "C15": 2.1, "C25": 3.3, "C35": -3.0, "C46": 4.5}, "density_g_per_cm3": 9.17, "hydrostatic_bulk_modulus_GPa": 34.4, "bulk_modulus_bounds_GPa": [34.4, 40.1], "shear_modulus_bounds_GPa": [23.9, 28.1], "universal_anisotropy_index": 1.0, "bulk_over_shear_modulus": 1.43, "young_moduli_along_x_y_z_GPa": [33.6, 85.3, 43.0], "linear_compressibilities_along_x_y_z_per_TPa": [18.1, 5.0, 5.93], "longitudinal_sound_speed_km_per_s": 2.8, "transverse_sound_speed_km_per_s": 1.68, "mean_sound_speed_km_per_s": 1.86, "debye_temperature_K": 216, "minimum_lattice_thermal_conductivity_W_per_m_K": 0.52}, "measured": ["Measured on Bi2O3 (α, P21/c): Debye temperature 316 K.", "Measured on Bi2O3 (β (tetragonal)): Young's modulus 90 GPa (490 nm film on fused quartz, (021) oriented, nanoindentation).", "Measured on Bi2O3 (alpha, monoclinic, P21/c): bulk modulus 85.4 GPa (powder, 300 K, high-pressure synchrotron XRD).", "Measured on Bi2O3 (monoclinic, P21/c): density 9200 kg/m³, or 9.2 g/cm³.", "Measured on Bi2O3 (α (bismite), P21/c): density 9.371 g/cm³ (298 K, X-ray density).", "Measured on Bi2O3 (α (bismite), P21/c): density 9.37 g/cm³ (calculated from unit cell, X-ray density)."], "ground_state": {"method": "r²SCAN", "program": "dft", "energy_above_hull_meV_per_atom": 10, "magnetic_order": "none"}, "notes_on_the_results": {"notes": ["The remaining notes are on the crystal's structure and ground state.", "The crystal lies 10 meV per atom above another structure of this formula, a measured one (COD 1526458) in space group P2_1/c too but with its atoms arranged differently.", "The ground state's band edges weren't searched for again with spin–orbit coupling, so its gap with that may be too wide.", "Without spin–orbit coupling, a wide gap in r²SCAN of an oxide of Bi is typically within about 10% of the measured edge of absorption."]}, "run_times": {"this_property": ["r²SCAN relaxation in a fixed cell for the elastic constants, 9 runs (40 atoms, 36 k-points): from 28 s (3 steps) to 81 s (7 steps) on 16 vCPUs (AMD EPYC), summing to 8.7 min."]}}